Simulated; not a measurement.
{"formula": "Sc5RhPt4", "space_group": "P4/mmm", "property": "relaxed structure and formation energy", "method": {"name": "r²SCAN", "program": "our DFT code", "known_error": "On alloys and other crystals with few anions or none in our tests, it missed measured formation enthalpies by 0.05 eV per atom and volumes by 1.5% on average. Its competing phases and elements may have used any of our builds. Put on one zero, their energies agreed within 0.13 meV per atom in nine of ten, but about one magnetic run in fifty ended in another state."}, "notes": ["A learned potential took the relaxation's first steps, and DFT finished it. No distortion of lower symmetry was looked for, except any that an order of spins or orbitals brings, so the crystal may be unstable against one.", "The values with spin–orbit coupling rest on a further run, with no atom moved. All the others leave it out. In our tests on six compounds, our DFT code and VASP differed by 0.01 eV per atom on average in the coupling's effect on the formation energy.", "The hull is built from a list of measured and predicted phases of these elements, in the same method. Most of those were relaxed by a learned potential and then loosely by DFT, which in a few left the potential's cell as it was.", "In our tests the cohesive energies of 22 transition metals missed by 0.4 eV per atom on average, and a compound carries its elements' errors in proportion.", "The states at the Fermi level are averaged over about 0.1 eV.", "A label such as Sc1 counts that element's sites, in the structure's order.", "The formation energy is relative to hcp Sc (ferromagnetic in r²SCAN, unlike the real metal; the moments lower that metal by about 40 meV per Sc atom), fcc Rh and fcc Pt.", "Our list of phases has no other structure of this formula, so none was compared."], "structure": {"cell": {"a": 3.265, "c": 16.403}, "sites": [["Sc", "1a", 0, 0, 0], ["Sc", "2g", 0, 0, 0.2023], ["Sc", "2g", 0, 0, 0.4027], ["Rh", "1d", 0.5, 0.5, 0.5], ["Pt", "2h", 0.5, 0.5, 0.1018], ["Pt", "2h", 0.5, 0.5, 0.3031]], "relaxed_in": "r²SCAN", "before_relaxation": {"source": "a calculated one from the Alexandria database", "space_group": "P4/mmm", "cell": {"a": 3.24, "c": 16.886}, "sites": [["Sc", "1a", 0, 0, 0], ["Sc", "2g", 0, 0, 0.2025], ["Sc", "2g", 0, 0, 0.4038], ["Rh", "1d", 0.5, 0.5, 0.5], ["Pt", "2h", 0.5, 0.5, 0.1014], ["Pt", "2h", 0.5, 0.5, 0.3029]]}}, "values": {"formation_energy_eV_per_atom": -1.255, "energy_above_hull_meV_per_atom": 16, "cohesive_energy_eV_per_atom": 6.08, "band_gap_eV": 0.0, "states_at_fermi_level_per_eV_per_atom": 0.49, "unenhanced_sommerfeld_coefficient_mJ_per_K2_per_mol_of_atoms": 1.16, "density_g_per_cm3": 10.52, "volume_Å3_per_atom": 17.49, "magnetic_order": "none", "formation_energy_with_spin_orbit_eV_per_atom": -1.234, "band_gap_with_spin_orbit_eV": 0.0, "states_at_fermi_level_with_spin_orbit_per_eV_per_atom": 0.5, "dimensions_of_bonding": 3, "is_polar": false, "nearest_neighbours_Å": {"Sc–Rh": 2.81, "Sc–Pt": 2.83}, "neighbours": {"Sc1": "8 Pt at 2.85 Å and 6 Sc (4 at 3.27 and 2 at 3.32 Å)", "Sc2": "8 Pt at 2.84 Å and 6 Sc (4 at 3.27, 1 at 3.29 and 1 at 3.32 Å)", "Sc3": "4 Rh at 2.81 Å, 4 Pt at 2.83 Å and 6 Sc (1 at 3.19, 4 at 3.27 and 1 at 3.29 Å)", "Rh": "8 Sc at 2.81 Å, 2 Pt at 3.23 Å and 4 Rh at 3.27 Å", "Pt1": "8 Sc (4 at 2.84 and 4 at 2.85 Å) and 6 Pt (4 at 3.27, 1 at 3.30 and 1 at 3.34 Å)", "Pt2": "8 Sc (4 at 2.83 and 4 at 2.84 Å), 1 Rh at 3.23 Å and 5 Pt (4 at 3.27 and 1 at 3.30 Å)"}, "lowest_mixture_of_other_formulas": [{"formula": "ScPt", "space_group": "Cmcm", "share_of_atoms": 0.8, "formation_energy_eV_per_atom": -1.32, "structure_is_from": "OQMD"}, {"formula": "ScRh", "space_group": "Pm-3m", "share_of_atoms": 0.2, "formation_energy_eV_per_atom": -1.075, "structure_is_from": "the Materials Project"}], "energy_above_that_mixture_meV_per_atom": 16}, "notes_on_the_results": {"notes": ["The ScPt in the mixture lies 15 meV per atom below a measured form, which is in space group Pm-3m (COD 1523662).", "The relaxed crystal is itself among the listed phases, one from Alexandria.", "No lower state came from starting with parallel or opposed spins."]}, "run_times": {"relaxation_and_ground_state": ["The learned potential PET-MAD, first guess at the structure, which DFT may not use (10 atoms): 10 s on 4 vCPUs (Intel Xeon).", "Our DFT code, r²SCAN single point, 6 runs (10 atoms): from 11 s (50 k-points, spin-polarised) to 27 s (256 k-points, spin-polarised, light settings) on 4 vCPUs (AMD EPYC), summing to 2.0 min.", "Our DFT code, r²SCAN single point, 4 runs (20 atoms, 128 k-points, spin-polarised, light settings): 13 to 24 s each on 16 vCPUs (AMD EPYC), summing to 71 s.", "Our DFT code, r²SCAN relaxation (10 atoms, 256 k-points, 4 steps): 8 s on 16 vCPUs (AMD EPYC).", "Our DFT code, r²SCAN single point with band energies (10 atoms, 288 k-points, bands at 141 k-points): 10 s on 16 vCPUs (AMD EPYC).", "Our DFT code, r²SCAN single point with density of states (10 atoms, 98 k-points, 784-point k-mesh for the density of states): 20 s on 4 vCPUs (AMD EPYC).", "Our DFT code, r²SCAN+SOC single point with density of states (10 atoms, 98 k-points, 784-point k-mesh for the density of states): 23 s on 16 vCPUs (AMD EPYC).", "Together these used 40 vCPU-minutes."]}}